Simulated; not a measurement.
{"formula": "CsMo3Br3Cl4", "space_group": "P-31c", "property": "magnetic ground state among collinear orders", "method": {"name": "r²SCAN+U+rVV10 (U = 2.7 eV on Mo)", "program": "dft", "known_error": "On oxides and halides with a U in our tests, it told rightly whether a magnet has a net moment or is an antiferromagnet in 158 of 184, missed measured ordered moments by 0.3 μB on average, and gave an order to 10 of 11 that really have none. Its competing phases and elements may have used any of our builds. Put on one zero, their energies agreed within 0.13 meV per atom in nine of ten, but about one magnetic run in fifty ended in another state."}, "notes": ["In our tests on five chlorides and bromides, the gap in r²SCAN with a U was up to 1.5 eV too narrow."], "caution": "Some of these results are doubtful; see the notes after them.", "values": {"magnetic_order": "none", "kind_of_order_is_decided_in_this_method": true, "net_moment_μB_per_formula_unit": 0.0}, "structure": {"cell": {"a": 10.009, "c": 14.715}, "sites": [["Cs", "2b", 0, 0, 0], ["Cs", "2c", "1/3", "2/3", 0.25], ["Mo", "12i", 0.1825, 0.5172, 0.678], ["Br", "12i", 0.043, 0.3525, 0.0838], ["Cl", "4f", "1/3", "2/3", 0.5438], ["Cl", "12i", 0.0472, 0.3759, 0.8205]], "relaxed_in": "r²SCAN+U+rVV10 (U = 2.7 eV on Mo)", "starting_structure": "a calculated one from the Materials Project"}, "ground_state": {"method": "r²SCAN+U+rVV10", "program": "dft", "energy_above_hull_meV_per_atom": 269}, "notes_on_the_results": {"notes": ["The crystal's relaxation began in space group P31c with 44 atoms in the primitive cell, and ended within 0.03 Å of the higher symmetry of space group P-31c.", "The lowest calculated mixture of competing phases rests on the fitted energy of Mo, with which that metal's compounds are usually off by 0.1 eV for each of its atoms, and seldom by over 0.3. Alloys and other metal-rich compounds of Mo are left out in r²SCAN+U+rVV10, and one of them might lower the mixture.", "No moments survive from a start with parallel spins.", "A U works against bonds between atoms of Mo or W, and favours moments in their place. In our tests on real crystals that kept such bonds, the U raised the energies above the hull of four oxides of the type A₂Mo₃O₈ by 90 to 125 meV per atom, but those of two other oxides by under 40. There are such bonds in this crystal, whose energy above the hull may therefore be much too high, unless the competing phases have them too."]}}